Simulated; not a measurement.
{"formula": "CaPd2P2", "space_group": "I4/mmm", "property": "electric field gradients and quadrupole couplings", "method": {"name": "r²SCAN", "program": "dft", "known_error": "In our tests on 74 crystals, 83 quadrupole couplings of various elements lay typically 10% from the measured ones, and within 25% four times in five, though small ones can be far off."}, "notes": ["The gradients are for atoms at rest. Vzz is the tensor's principal value of largest size. A coupling is the size of eQVzz/h, for the isotope's tabulated quadrupole moment Q (Stone, IAEA, INDC(NDS)-0833, 2021)."], "caution": "Some of these results are doubtful; see the notes after them.", "values": {"sites": {"Ca": {"Vzz_1e21_V_per_m2": -0.58, "asymmetry": 0.0, "Vzz_axis": "along c", "isotope": "43Ca", "quadrupole_coupling_size_MHz": 0.57, "highest_NQR_line_MHz": 0.122}, "Pd": {"Vzz_1e21_V_per_m2": null}, "P": {"Vzz_1e21_V_per_m2": 4.16, "asymmetry": 0.0}}}, "structure": {"cell": {"a": 4.143, "c": 9.705}, "sites": [["Ca", "2a", 0, 0, 0], ["Pd", "4d", 0, 0.5, 0.25], ["P", "4e", 0, 0, 0.3884]], "relaxed_in": "r²SCAN", "starting_structure": "a calculated one from the Materials Project"}, "ground_state": {"method": "r²SCAN", "program": "dft", "energy_above_hull_meV_per_atom": 0, "magnetic_order": "none"}, "notes_on_the_results": {"notes": ["In 10²¹ V/m², Vzz comes out as +1.31 (asymmetry 0.00) at Pd. That isn't given as a value, since it's what is left of large parts that cancel, on which our codes have disagreed.", "At P, a coarser mesh of k-points may change the gradient by up to a quarter, or by 0.04 × 10²¹ V/m² where it is small.", "The remaining notes are on the crystal's structure and ground state.", "Learned potentials relaxed some other structures of this formula and put them higher, and DFT didn't calculate them, so one may still be lower."]}, "run_times": {"this_property": ["r²SCAN single point with electric field gradients, 2 runs (5 atoms): 8 s (2,304 k-points) and 13 s (4,800 k-points) on 4 vCPUs (AMD EPYC)."]}}